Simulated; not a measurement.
{"material": "amorphous SiO₂/largely crystalline HfO₂ with an oxide layer of 50% Gd and 50% Yb", "family": "dipole layers between amorphous silica and largely crystalline hafnia", "design": {"dopant": "Gd", "codopant": "Yb", "share": 50}, "added_cations_1e14_per_cm2": {"Gd": 3.63, "Yb": 3.63}, "method": "Learned potentials made this structure. NEP89 quenched the two films, and PET-MAD relaxed them, and then, with every mass set to 25 u, melted the middle of the stack at 5000 K, held it at 3200 K for 4.5 ps, cooled it to 1400 K in 9 ps and then to 100 K, and relaxed it. r²SCAN in VASP at 420 eV (PAW, Γ point, dipole correction) then relaxed it for up to 12 steps, towards 0.12 eV/Å. Atoms tagged 0 stayed where the potentials put them, and those tagged 2 moved as one body. A threshold shift is the vacuum step of a blank, which is the same stack with a layer of HfO₂, less this stack's. The learned potential is poor for open 4f shells, so it melted Y in place of Gd, and only the DFT relaxation tells the two apart. There Gd is trivalent, with its 4f electrons held in the core, so their levels are left out of the gap. The learned potential is poor for open 4f shells, so it melted Lu in place of Yb, and only the DFT relaxation tells the two apart. There Yb is trivalent, with its 4f electrons held in the core, so their levels are left out of the gap. Our DFT code has no PAW file of Eu, Gd or Yb with 4f in the core, so VASP calculated these cells. The undoped ones are our DFT code's.", "check_against_measurements": "This method missed its check: for six elements, differences between mean shifts were 0.32 V off, where 0.25 was allowed and predicting no change gives 0.44. That supports a large change's direction, and not its size. The other quantities are unchecked. Measured with Gd alone, in other stacks: about −0.35 V from a cap of unknown dose, though +0.11 V without the gate's silicon overlayer (Caraveo-Frescas et al., Applied Physics Letters, 2012). No measured shift was compared for Yb.", "limits": "There is no silicon channel, gate metal or fixed charge, and the layer was put at the interface by hand. The potentials have no explicit long-range electrostatics. PET-MAD's energies favour large dipoles more than r²SCAN's do, so it probably exaggerates differences between layers. The slab's free faces can set its gap. The melt's height is fixed by an assumed volume for each oxide, which the added thickness mostly repeats.", "note": "This is one small glass. Its step scatters from glass to glass by 0.6 to 1.2 V, depending on the layer, so only the mean of many is a prediction. A state's shares are of its weight inside VASP's PAW spheres, and another division would give other shares.", "zero_of_the_shifts": "The blank only adds HfO₂ to HfO₂, which should shift nothing, yet its vacuum step lies 0.26 ± 0.05 V from that of the stack with no layer, for an unknown cause. So the zero of these shifts is unsure by about that much, and those from the blank were mostly more negative than the measured ones.", "threshold_shift_of_all_cells_V": {"mean": -0.424, "standard_error": 0.083, "cells": 128, "mean_from_the_stack_with_no_layer": -0.159}, "r2SCAN": {"vacuum_step_hafnia_less_silica_eV": -0.445, "slab_gap_eV": 4.373, "highest_filled_state_shares": {"O": 0.93, "Si": 0.0, "Hf": 0.04, "Yb": 0.02, "Gd": 0.02}, "lowest_empty_state_shares": {"O": 0.15, "Si": 0.0, "Hf": 0.85, "Yb": 0.0, "Gd": 0.0}, "threshold_shift_V": -0.973, "largest_force_left_eV_per_angstrom": 0.121, "dopants": {"Gd": {"effective_coordination_number": 5.37, "oxygen_bond_angstrom": 2.299, "share_of_its_oxygens_on_Si": 0.61, "share_of_its_oxygens_on_Hf": 0.48}, "Yb": {"effective_coordination_number": 5.48, "oxygen_bond_angstrom": 2.225, "share_of_its_oxygens_on_Si": 0.71, "share_of_its_oxygens_on_Hf": 0.57}}, "Si_O_Si_bridges": 37, "oxygens_on_one_Si": 24, "O_O_bonds": 0}, "structure_from_the_learned_potentials": {"cell_angstrom": [10.5, 10.5, 29.0], "elements": "O O O O O O Si O O O O O Si Si O O Si O O Si O O Si Si O O O Si O Si Si O O O O O Si O O O Si O O Si Si Si O Si Si Si Si Si O O Si Si O O O O O Si O O Si O O O O O O O Hf O Hf Hf O Hf Hf Hf O Hf O O O O O O O Hf Hf O Hf Hf O O O O Hf O O O Hf O O O O Hf O O O O O Hf O O O Hf Hf Hf O Hf O O O Hf Hf O O O O O O O O O O Hf Hf O O O Hf O O O Yb O O Gd O O Yb O Gd O O O O Yb O Gd Gd Yb", "tags": "11011101000011110100001111110101011001101010001011111001111110011000000121112121222212212121211121221121211211122111211112222122112212222121112211111111111111111111", "positions_angstrom": [[8.015, 8.789, 14.004], [2.273, 9.808, 12.98], [5.738, 10.232, 6.16], [1.591, 10.137, 16.545], [10.163, 3.591, 12.261], [5.036, 2.173, 9.7], [6.43, 6.566, 7.389], [1.239, 9.666, 10.39], [1.25, 0.537, 7.274], [0.655, 1.933, 5.153], [3.642, 8.702, 6.599], [6.142, 5.999, 8.91], [6.614, 7.39, 16.449], [5.106, 6.783, 9.899], [10.058, 1.411, 9.04], [6.264, 0.036, 10.341], [0.728, 7.141, 7.79], [2.307, 1.99, 9.204], [9.621, 7.134, 5.243], [8.644, 1.46, 8.128], [10.139, 5.967, 7.547], [3.02, 0.403, 5.481], [3.674, 5.043, 12.165], [9.267, 9.212, 12.975], [5.744, 9.163, 12.695], [9.352, 0.456, 13.181], [2.132, 7.404, 11.496], [1.019, 4.158, 12.975], [0.461, 9.756, 5.048], [4.967, 5.47, 19.176], [0.999, 1.764, 8.31], [4.433, 5.783, 10.929], [2.16, 6.698, 7.137], [0.635, 7.333, 9.381], [6.969, 2.126, 11.784], [4.944, 6.432, 6.674], [1.363, 0.512, 5.657], [7.747, 2.14, 9.35], [8.177, 9.396, 11.595], [7.773, 0.113, 7.902], [3.746, 1.206, 9.412], [8.379, 9.39, 5.731], [3.464, 0.938, 14.927], [7.14, 9.61, 6.788], [4.124, 10.233, 6.538], [3.674, 7.267, 7.31], [4.964, 1.478, 16.906], [10.28, 2.947, 6.138], [0.928, 8.105, 10.756], [3.684, 2.126, 16.084], [2.077, 0.004, 11.527], [6.454, 1.652, 10.324], [5.814, 8.579, 15.417], [0.056, 8.493, 7.194], [9.87, 8.713, 5.742], [6.589, 9.241, 11.282], [1.102, 1.262, 11.883], [10.28, 8.216, 11.996], [3.526, 6.061, 13.432], [2.137, 4.554, 11.844], [6.226, 7.816, 17.948], [9.252, 5.818, 6.191], [8.962, 2.128, 6.676], [6.036, 7.946, 10.516], [6.496, 9.34, 14.115], [9.746, 4.379, 5.547], [3.961, 7.389, 8.905], [6.796, 8.162, 7.452], [7.65, 5.815, 6.596], [4.055, 0.388, 8.032], [0.745, 3.134, 7.454], [3.492, 0.383, 10.789], [5.202, 6.792, 22.422], [6.506, 5.128, 18.608], [5.243, 0.502, 18.758], [8.365, 1.288, 14.916], [5.202, 2.908, 23.895], [6.835, 8.305, 19.768], [3.452, 4.204, 23.525], [1.486, 0.698, 18.413], [1.702, 2.908, 23.898], [6.954, 9.455, 23.523], [10.452, 0.425, 22.137], [6.952, 2.954, 21.941], [10.059, 9.94, 18.609], [5.205, 8.16, 23.893], [5.202, 0.1, 23.947], [7.219, 2.478, 18.178], [3.45, 2.953, 21.94], [1.598, 5.812, 18.39], [3.452, 9.454, 23.523], [7.175, 10.174, 18.995], [6.95, 4.204, 23.525], [10.458, 3.366, 19.784], [5.04, 4.419, 20.474], [0.07, 4.565, 18.046], [3.452, 0.426, 22.133], [10.397, 1.995, 18.197], [8.7, 6.79, 22.423], [10.456, 8.204, 21.936], [2.938, 7.834, 15.362], [8.794, 4.423, 20.189], [10.453, 9.452, 23.524], [1.497, 1.855, 20.269], [3.454, 5.676, 22.136], [10.433, 9.007, 14.315], [5.067, 9.487, 20.159], [1.702, 6.79, 22.421], [8.719, 1.828, 20.284], [2.139, 5.335, 16.555], [5.372, 1.867, 20.239], [8.703, 8.159, 23.894], [8.702, 0.101, 23.952], [7.074, 3.568, 19.963], [0.423, 7.447, 18.004], [10.138, 1.996, 15.282], [10.453, 2.952, 21.943], [8.628, 0.954, 18.445], [0.111, 8.358, 19.786], [3.457, 3.051, 19.855], [1.701, 7.061, 20.256], [5.204, 1.541, 22.422], [3.454, 8.203, 21.938], [1.702, 5.35, 23.948], [5.202, 5.35, 23.95], [3.429, 9.564, 16.013], [1.702, 1.54, 22.425], [8.704, 2.909, 23.898], [5.882, 5.971, 16.043], [1.86, 4.348, 19.842], [8.699, 5.35, 23.951], [6.951, 5.676, 22.135], [3.976, 9.392, 17.879], [6.956, 8.204, 21.937], [1.702, 8.158, 23.892], [6.955, 0.428, 22.135], [1.703, 0.099, 23.95], [3.507, 8.285, 19.726], [10.451, 4.204, 23.527], [3.37, 1.268, 18.877], [4.288, 4.095, 18.216], [8.712, 7.634, 20.121], [8.704, 1.541, 22.426], [10.45, 5.676, 22.137], [4.392, 3.454, 15.407], [0.678, 5.391, 14.012], [1.208, 0.948, 14.126], [3.687, 6.481, 18.593], [4.591, 3.795, 12.569], [9.488, 1.856, 11.41], [5.303, 6.902, 20.26], [8.477, 0.147, 16.506], [3.823, 5.796, 15.446], [2.252, 2.339, 16.806], [1.597, 7.486, 13.523], [1.879, 9.549, 19.637], [8.194, 7.432, 16.323], [7.198, 2.922, 15.014], [1.672, 3.054, 14.015], [5.61, 2.404, 13.595], [6.496, 0.447, 14.331], [9.835, 8.763, 16.438], [0.664, 3.816, 15.984], [6.128, 3.796, 16.813]]}, "structure_after_r2SCAN": {"cell_angstrom": [10.5, 10.5, 29.0], "elements": "O O O O O O Si O O O O O Si Si O O Si O O Si O O Si Si O O O Si O Si Si O O O O O Si O O O Si O O Si Si Si O Si Si Si Si Si O O Si Si O O O O O Si O O Si O O O O O O O Hf O Hf Hf O Hf Hf Hf O Hf O O O O O O O Hf Hf O Hf Hf O O O O Hf O O O Hf O O O O Hf O O O O O Hf O O O Hf Hf Hf O Hf O O O Hf Hf O O O O O O O O O O Hf Hf O O O Hf O O O Yb O O Gd O O Yb O Gd O O O O Yb O Gd Gd Yb", "tags": "11011101000011110100001111110101011001101010001011111001111110011000000121112121222212212121211121221121211211122111211112222122112212222121112211111111111111111111", "positions_angstrom": [[8.139, 8.812, 13.911], [2.434, 9.908, 12.993], [5.738, 10.232, 6.16], [1.778, 10.375, 16.389], [10.236, 3.661, 12.206], [5.062, 2.24, 9.621], [6.43, 6.566, 7.389], [1.389, 9.691, 10.368], [1.25, 0.537, 7.274], [0.655, 1.933, 5.153], [3.642, 8.702, 6.599], [6.142, 5.999, 8.91], [6.833, 7.509, 16.38], [5.142, 6.837, 9.897], [10.061, 1.401, 9.028], [6.297, 0.107, 10.297], [0.728, 7.141, 7.79], [2.319, 2.01, 9.179], [9.621, 7.134, 5.243], [8.644, 1.46, 8.128], [10.139, 5.967, 7.547], [3.02, 0.403, 5.481], [3.734, 5.068, 12.157], [9.361, 9.317, 12.902], [5.852, 9.2, 12.637], [9.339, 0.552, 13.129], [2.213, 7.439, 11.488], [1.08, 4.238, 12.925], [0.461, 9.756, 5.048], [5.161, 5.733, 19.054], [0.999, 1.764, 8.31], [4.523, 5.882, 10.99], [2.16, 6.698, 7.137], [0.675, 7.364, 9.378], [6.975, 2.188, 11.75], [4.944, 6.432, 6.674], [1.363, 0.512, 5.657], [7.755, 2.194, 9.306], [8.26, 9.472, 11.502], [7.773, 0.113, 7.902], [3.774, 1.257, 9.384], [8.379, 9.39, 5.731], [3.712, 1.153, 14.85], [7.14, 9.61, 6.788], [4.124, 10.233, 6.538], [3.674, 7.267, 7.31], [5.181, 1.79, 16.853], [10.28, 2.947, 6.138], [1.018, 8.145, 10.736], [3.867, 2.347, 16.017], [2.171, 0.056, 11.528], [6.462, 1.724, 10.288], [5.989, 8.641, 15.347], [0.056, 8.493, 7.194], [9.87, 8.713, 5.742], [6.669, 9.306, 11.208], [1.138, 1.27, 11.876], [10.364, 8.306, 11.956], [3.606, 6.035, 13.468], [2.189, 4.642, 11.791], [6.483, 8.047, 17.857], [9.252, 5.818, 6.191], [8.962, 2.128, 6.676], [6.099, 8.025, 10.425], [6.637, 9.395, 14.036], [9.746, 4.379, 5.547], [3.961, 7.389, 8.905], [6.796, 8.162, 7.452], [7.65, 5.815, 6.596], [4.055, 0.388, 8.032], [0.745, 3.134, 7.454], [3.57, 0.476, 10.788], [5.404, 7.082, 22.292], [6.7, 5.351, 18.502], [5.43, 0.752, 18.67], [8.447, 1.42, 14.848], [5.403, 3.198, 23.766], [7.04, 8.584, 19.667], [3.653, 4.494, 23.396], [1.688, 0.965, 18.303], [1.904, 3.199, 23.768], [7.154, 9.745, 23.393], [10.654, 0.715, 22.007], [7.153, 3.244, 21.811], [10.277, 10.219, 18.525], [5.406, 8.45, 23.764], [5.403, 0.39, 23.818], [7.466, 2.733, 18.067], [3.651, 3.243, 21.811], [1.759, 6.052, 18.3], [3.653, 9.744, 23.393], [7.372, 10.452, 18.936], [7.151, 4.494, 23.396], [10.635, 3.615, 19.687], [5.211, 4.686, 20.356], [0.205, 4.853, 18.01], [3.653, 0.716, 22.004], [10.588, 2.268, 18.056], [8.901, 7.08, 22.294], [10.657, 8.495, 21.807], [3.107, 7.994, 15.318], [8.974, 4.658, 20.104], [10.654, 9.742, 23.395], [1.672, 2.108, 20.132], [3.654, 5.967, 22.006], [10.552, 9.204, 14.231], [5.246, 9.739, 20.028], [1.903, 7.08, 22.291], [8.945, 2.075, 20.173], [2.244, 5.519, 16.474], [5.582, 2.147, 20.113], [8.904, 8.449, 23.764], [8.903, 0.391, 23.823], [7.261, 3.827, 19.844], [0.619, 7.698, 17.921], [10.226, 2.102, 15.202], [10.654, 3.242, 21.814], [8.833, 1.203, 18.348], [0.327, 8.634, 19.68], [3.662, 3.322, 19.736], [1.908, 7.328, 20.143], [5.404, 1.831, 22.293], [3.654, 8.494, 21.809], [1.903, 5.64, 23.819], [5.403, 5.64, 23.82], [3.592, 9.746, 15.891], [1.903, 1.83, 22.295], [8.905, 3.2, 23.768], [6.084, 6.098, 16.001], [2.057, 4.59, 19.721], [8.9, 5.64, 23.822], [7.152, 5.966, 22.006], [4.178, 9.639, 17.734], [7.157, 8.495, 21.808], [1.903, 8.449, 23.762], [7.156, 0.718, 22.005], [1.904, 0.39, 23.821], [3.704, 8.542, 19.596], [10.652, 4.494, 23.397], [3.574, 1.506, 18.811], [4.465, 4.353, 18.092], [8.917, 7.934, 20.0], [8.905, 1.832, 22.296], [10.651, 5.967, 22.008], [4.527, 3.681, 15.322], [0.706, 5.465, 13.96], [1.326, 1.053, 14.128], [3.883, 6.738, 18.452], [4.602, 3.755, 12.444], [9.498, 1.935, 11.364], [5.495, 7.172, 20.133], [8.586, 0.319, 16.457], [3.997, 5.984, 15.482], [2.425, 2.508, 16.736], [1.692, 7.547, 13.536], [2.095, 9.797, 19.487], [8.412, 7.496, 16.226], [7.279, 3.025, 14.921], [1.754, 3.142, 13.957], [5.63, 2.45, 13.571], [6.625, 0.498, 14.276], [9.978, 8.949, 16.371], [0.732, 3.975, 15.953], [6.304, 3.968, 16.714]]}, "run_times": ["melt and quench of 2 cells with the learned potential PET-MAD, 64 runs (164 atoms): 2,868 to 4,470 s each on 4 vCPUs (AMD EPYC, Intel Xeon).", "r²SCAN relaxation in VASP, 128 runs (164 atoms): 917 to 5,126 s each on 16 vCPUs (AMD EPYC, Intel Xeon).", "HSE06 single point in VASP, 4 runs (164 atoms): 1,371 to 2,022 s each on 16 vCPUs (AMD EPYC, Intel Xeon)."]}